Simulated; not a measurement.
{"film": "amorphous In–Ga–Zn oxide (In:Ga:Zn = 5:1:6)", "defect": "one added Cl", "series": "Added Cl atoms in amorphous In–Ga–Zn oxide (In:Ga:Zn = 5:1:6), from site to site", "method": "Plane-wave PAW DFT in our DFT code, at the one k-point (¼, ¼, ¼) and at the film's own fixed lattice. r²SCAN found the structures, with the middle of a smooth cutoff at 330 eV in the searches and then at 540 eV. HSE06, DD-PBE0 and HISS are single points at those structures, at 510 eV. DD-PBE0 has 1/ε∞ = 0.256 of exact exchange, by the film's calculated ε∞, and HISS is a double range-separated hybrid. An even number of electrons was relaxed without spin, and then tested for a lower magnetic state in r²SCAN, but not in the hybrids. \"HSE06, relaxed\" is no single point, but has each structure converged again in HSE06. At each charge DFT relaxed starting structures about the site. Where a first round of those gave a form of the wanted sort, with an even number of electrons, a learned potential proposed more. The lowest form of that sort was taken, which needn't be the lowest in the cell. Where hops were searched, it then settled, step by step, into any lower minimum that it reaches with its charge kept, either over less than 0.2 eV or, if that minimum is no hop away, by a way no higher than its lowest hop. The film wasn't annealed about it. Only the ion Cl⁻ was searched, between the film's atoms or in the place of an O that it pushes out. The first starts lay within about 3.5 Å of the chosen O, and were followed wherever they relaxed to. A formation energy has the Fermi level at the same method's conduction edge, counts Cl from ½Cl₂ at rest, and has Kumagai and Oba's correction for a charge's images. The edges are from a 2×2×2 mesh through Γ. Electrons that spread over more than a quarter of the atoms are the band's, and give no value. Atoms' charges and spins, lengths and harmonic wavenumbers are r²SCAN's, the last with all but the defect's own atoms held. A free energy adds the ideal gases, those atoms' modes and an O₂'s spin states, less the chosen O's three modes for each O of the film that those atoms include or replace, and no other change in the film's vibrations or edges. To see whether the glass itself had relaxed, each of r²SCAN's forms was undone and relaxed, which can miss a gain. A form one hop away wasn't, and may include one. It's the end of a hop that was recorded, and others may end lower. In, Ga and Zn count as bonded to O, F or N within 2.65, 2.35 and 2.5 Å, and to Cl within 0.35 more. Two anions are bonded within 2.1 Å, or 2.3 with Cl. A metal's count of O leaves out an added O₂. Its bond to O is broken or made if it passes that length by 0.15 Å on both sides. Coordinates are in Å from the middle of the defect's anions, or from the O that has most of a lone hole, as are a form's distances to the chosen site and to other forms. The film's change leaves out any atom that is added or taken out, with its bonds.", "film's_making": "The film is modelled by 7 cubic, periodic and stoichiometric cells of 162 atoms, with no surface and no hydrogen of their own. A learned potential cooled each from a melt, at 10 K/ps from 1,900 to 700 K, at no pressure. 1 more of this film's cells was dropped for beginning to crystallise. r²SCAN relaxed the cells to zero pressure, though a cube keeps a shear stress of about 1 GPa, and aged them: it put a vacancy (neutral, and +2) or a proton at each O, or a hydride beside each metal atom, relaxed, undid that and relaxed again, and kept any form that was over 0.04 eV lower with no O–O or metal–metal bond. A wider search can still find lower ones. A sputtered or ALD film isn't made so, and its structure may differ.", "known_errors": "At 30 sites of ten such defects in three compositions, r²SCAN's search was repeated with up to twice the starts and other random shakes. Of their 55 forms, 51 kept their energy within 0.05 eV. The other four differed by 0.3 to 0.5 eV (20 to 35% of r²SCAN's mean gap), two each way, so a search can miss a lower form. In cells four times as large, relaxed again in r²SCAN at the lower cutoff and with no new search, 55 formation energies moved by 0.13 eV, and 39 levels by 0.12 (root mean squares; both about 9% of that gap). Those of charged added O, of two holes and of two trapped electrons moved by up to 0.5. At the same structures, 16 r²SCAN levels differed in VASP by 0.04 eV, and 47 formation energies by 0.08 (root mean squares; 3 and 6% of that gap).", "lab_check": "No energy or level of this defect in an amorphous film was compared with a measurement, so those and their trends with composition are unchecked. In crystals, the enthalpies of making ZnCl₂, GaCl₃ and InCl₃ from their metals' oxides and Cl₂, with O₂ given off, were compared with measured ones, at 298 K and with r²SCAN's harmonic modes. HSE06's were 0.06 eV off for each Cl (a root mean square; 25% of these small enthalpies), within our bar of 0.2 eV, r²SCAN's 28%, DD-PBE0's 24% and HISS's 9%. HSE06's changes between metals were off by 12% of the measured changes, within our bar of 50%. None has dispersion, which would lower these open crystals, so errors may cancel there. HSE06's gap of amorphous InGaZnO₄ is 21% under measured ones, and DD-PBE0's and HISS's are 8 to 9% over.", "cell": {"atoms": "In30 Ga6 Zn36 O90", "side_Å": 12.75, "film's_density_g/cm³": 6.14}, "site": "cell 4, site 151, an O that was chosen at random, apart from its cell's others", "cell's_gap_eV": {"r²SCAN": 1.13, "HSE06": 2.22, "DD-PBE0": 2.97, "HISS": 3.11, "HSE06, relaxed": 2.28}, "calculated_static_permittivity_in_the_correction": 13.6, "charges": [{"charge": "−1", "starting_structures": "45", "it_is": "a chloride ion", "its_anions": [{"atom": "Cl", "its_metals_(and_how_many_O_each_has)": "Ga at 2.56 Å (4 O), Zn at 2.61 Å (4 O), Zn at 2.75 Å (5 O), In at 2.87 Å (6 O), In at 2.97 Å (4 O)", "Bader_charge_e": -0.7}], "from_the_chosen_site_Å": 3.21, "film's_change": {"furthest_move": "O by 0.31 Å"}, "atoms_within_3.5_Å_xyz": "Cl 0.00 0.00 0.00; Ga -1.19 -0.27 -2.26; Zn 2.03 1.60 0.35; Zn -1.62 -2.19 0.36; In -0.51 2.75 -0.62; O -1.29 -2.01 -1.59; O 2.55 0.05 1.41; O 1.51 2.02 -1.46; O -1.79 1.49 -1.79; O -2.84 -0.58 0.56; In 2.36 -1.76 0.39; O 0.67 -2.88 0.54; O -0.59 0.51 3.11; O 2.60 -1.14 -1.56; O -2.00 2.29 1.12; O 0.74 2.99 1.08; Zn 1.31 0.02 3.06; Zn -0.41 2.32 2.46; O 0.29 -0.24 -3.44", "its_own_atoms'_wavenumbers_cm⁻¹": [244, 213, 161], "formation_energy_eV": {"r²SCAN": -0.66, "HSE06": -0.59, "DD-PBE0": -0.95, "HISS": -1.21, "HSE06, relaxed": -0.62}, "of_which_the_images'_correction_in_r²SCAN_eV": 0.12, "to_add_for_a_free_energy_eV": {"against": "1 bar of Cl₂", "100 °C": 0.35}}], "note_on_the_runs": "A run of rough relaxations has up to four, with the time of all and the steps of the longest.", "run_times": ["rough r²SCAN relaxations of a search, in our DFT code, 13 runs (162 to 163 atoms): 88 to 1,455 s each on 4 vCPUs (AMD EPYC, Intel Xeon).", "relaxations with a learned potential, and not DFT (163 atoms): 6 s on one shared H100.", "r²SCAN relaxation and single point, in our DFT code (163 atoms): 316 s on 8 vCPUs (Intel Xeon).", "single points in HSE06, DD-PBE0, HISS, with the search for lower states, in our DFT code (163 atoms): 88 s on one H100.", "HSE06 relaxation and single point, in our DFT code (163 atoms): 37 s on one H100.", "r²SCAN force constants by finite differences, in our DFT code, 2 runs (162 to 163 atoms): 152 to 218 s each on 8 vCPUs (AMD EPYC).", "the molecule Cl₂ in each method, with its modes, in our DFT code (2 atoms): 152 s on 8 vCPUs (AMD EPYC).", "rough r²SCAN relaxations of a search, in our DFT code (162 atoms): 12 s on one H200.", "r²SCAN relaxation and single point, in our DFT code (162 atoms): 12 s on one H200.", "single points in HSE06, DD-PBE0, HISS, with the search for lower states, in our DFT code (162 atoms): 39 s on one H200.", "HSE06 relaxation and single point, in our DFT code (162 atoms): 19 s on one H200.", "single points in r²SCAN, HSE06, DD-PBE0, HISS, with the search for lower states, in our DFT code (162 atoms): 144 s on one H200.", "single points in HSE06, with the search for lower states, in our DFT code (162 atoms): 42 s on one H200."]}